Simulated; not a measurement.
{"formula": "ZrSeS2", "space_group": "P2_1/m", "property": "one free layer's structure and bands, and the energy to peel it off the crystal", "method": {"name": "r²SCAN+rVV10, with HSE06 for the gap that is marked so", "program": "dft", "known_error": "In our tests its exfoliation energies lay within the wide scatter of measurements for three crystals and 35% under the one measurement for a fourth, the gaps of 11 monolayers were on average a fifth narrower than tunnelling spectra give on a substrate (which itself narrows them), and the ionisation energies of three dichalcogenides were within 0.15 eV of the usual values on a substrate, so that with the narrow gaps their affinities came out 0.4 to 0.6 eV too large, while wide-gap BN's ionisation energy was 1.5 eV too small. Those tests were all without HSE06."}, "notes": ["The layer's values leave out spin–orbit coupling.", "The shortest contact between the crystal's layers is S–S.", "The layer was relaxed with about 14 Å of vacuum between its images, keeping its symmetry, and wasn't tested for distortions or unstable vibrations. Its cell is converged to about 0.3% by its stress, with any steps made between relaxations in fixed cells.", "The space group and the ground state are the bulk crystal's, as are the sizes of the errors in the later notes, though their warnings about the method hold for the layer too."], "caution": "Some of these results are doubtful; see the notes after them.", "structure": {"free_layer": {"layer_group_in_its_standard_setting": "pmmn", "cell": {"a": 3.687, "b": 5.345, "gamma": 90.0}, "columns": ["element", "x", "y", "height_Å"], "atoms": [["Zr", 0.75, 0.25, -1.488], ["Zr", 0.25, 0.75, 1.488], ["Se", 0.75, 0.75, -0.532], ["Se", 0.25, 0.25, 0.532], ["S", 0.25, 0.0557, -3.021], ["S", 0.25, 0.4443, -3.021], ["S", 0.75, 0.5557, 3.021], ["S", 0.75, 0.9443, 3.021]], "relaxed_in": "r²SCAN+rVV10"}, "bulk_crystal": {"cell": {"a": 5.345, "b": 3.687, "c": 9.122, "beta": 97.41}, "sites": [["Zr", "2e", 0.2139, 0.25, 0.3357], ["Se", "2e", 0.7367, 0.25, 0.4409], ["S", "2e", 0.0201, 0.25, 0.8316], ["S", "2e", 0.6325, 0.25, 0.8355]], "relaxed_in": "r²SCAN+rVV10", "starting_structure": "a calculated one from the Open Quantum Materials Database"}}, "values": {"exfoliation_energy_meV_per_Å2": 19.5, "exfoliation_energy_meV_per_atom": 48, "layer_band_gap_eV": 0.94, "layer_gap_is_direct": true, "layer_valence_top_at": "Γ", "layer_conduction_bottom_at": "Γ", "layer_band_gap_hse06_eV": 1.34, "layer_ionisation_energy_eV": 5.62, "layer_electron_affinity_eV": 4.68, "layer_magnetic_order": "none", "layer_thickness_between_outermost_nuclei_Å": 6.04, "layer_strain_when_freed_percent": 0.0, "layer_spacing_in_the_crystal_Å": 9.05, "shortest_contact_between_layers_Å": 3.61}, "ground_state": {"method": "r²SCAN+rVV10", "program": "dft", "energy_above_hull_meV_per_atom": 54, "magnetic_order": "none"}, "notes_on_the_results": {"notes": ["Where the edges lie is less sure than the gap, since other valleys may come close.", "In HSE06, by the DFT code, at the same positions and without spin–orbit coupling, the layer's gap is 1.34 eV, direct or nearly so. The crystal's gap in HSE06 is 1.28 eV.", "The remaining notes are on the crystal's structure and ground state.", "The crystal lies 54 meV per atom above another structure of this formula, one from our own calculations in space group P2_1/m too but with its atoms arranged differently.", "At its size, the gap in r²SCAN+rVV10 is typically 20 to 40% too narrow, by our tests, and can be under half the real one."]}, "run_times": {"this_property": ["r²SCAN+rVV10 single point, 7 runs (8 atoms): from 13 s (54 k-points, cell with vacuum) to 22 s (216 k-points) on 4 vCPUs (AMD EPYC), summing to 1.9 min.", "r²SCAN+rVV10 single point (8 atoms, 216 k-points): 8 s on 16 vCPUs (AMD EPYC).", "r²SCAN+rVV10 relaxation in a fixed cell, 3 runs (8 atoms, 54 k-points, cell with vacuum): from 8 s (5 steps) to 9 s (6 steps) on 16 vCPUs (AMD EPYC), summing to 26 s.", "r²SCAN+rVV10 single point with band energies (8 atoms, 54 k-points, bands at 82 k-points, cell with vacuum): 7 s on 16 vCPUs (AMD EPYC).", "r²SCAN+rVV10 single point with band energies (8 atoms, 54 k-points, bands at 9 k-points, cell with vacuum): 12 s on 4 vCPUs (AMD EPYC).", "HSE06 single point with band energies (8 atoms, 50 k-points, bands at 1 k-point): 22 s on 32 vCPUs (AMD EPYC).", "HSE06 single point with band energies (8 atoms, 80 k-points, bands at 3 k-points): 24 s on 16 vCPUs (AMD EPYC).", "Together these used 38 vCPU-minutes."]}}